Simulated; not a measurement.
{"formula": "OsSe2", "space_group": "Pa-3", "property": "Bader charges", "method": {"name": "r²SCAN, with Bader's analysis of the density", "program": "our DFT code", "known_error": "In our tests on over 100 crystals, our DFT code's and VASP's mean charges of an element differed by 0.01 e in the median, and by about 0.3 e at most, in perchlorates, where our DFT code's match a calculation with all the electrons."}, "notes": ["A Bader charge is not an oxidation state: in a salt it's usually smaller, and in an alloy it also counts how the atoms share the space.", "Our own script averages the atoms' charges, and gives any maximum of the density on a bond between two like atoms of a non-metal or metalloid to those atoms.", "Electrons between the atoms, as in an electride, count as an atom's unless the density has a maximum there.", "The values leave out spin–orbit coupling."], "caution": "The crystal's structure or ground state is in some doubt; see the notes after the results.", "structure": {"cell": {"a": 5.976}, "sites": [["Os", "4a", 0, 0, 0], ["Se", "8c", 0.3784, 0.3784, 0.3784]], "relaxed_in": "r²SCAN", "starting_structure": "a measured one from the Crystallography Open Database"}, "values": {"mean_charges_e": {"Os": 0.4, "Se": -0.2}, "mean_basin_volumes_Å3": {"Os": 16.8, "Se": 18.3}}, "ground_state": {"method": "r²SCAN", "program": "our DFT code", "energy_above_hull_meV_per_atom": 0, "magnetic_order": "none"}, "notes_on_the_results": {"notes": ["The remaining notes are on the crystal's structure and ground state.", "The ground state's bands, in r²SCAN, touch or overlap only slightly, and that functional can close a real gap.", "Spin–orbit coupling takes the ground state's density of states at the Fermi level from 0.02 to 0.20 per eV per atom."]}, "run_times": {"this_property": ["Our DFT code, r²SCAN single point with Bader charges (12 atoms, 432 k-points): 24 s on 4 vCPUs (AMD EPYC)."]}}